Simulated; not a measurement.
{"formula": "Lu5Tl3", "space_group": "P6_3/mcm", "property": "relaxed structure and formation energy", "method": {"name": "r²SCAN", "program": "our DFT code", "known_error": "On alloys and other crystals with few anions or none in our tests, it missed measured formation enthalpies by 0.05 eV per atom and volumes by 1.5% on average. Its competing phases and elements may have used any of our builds. Put on one zero, their energies agreed within 0.13 meV per atom in nine of ten, but about one magnetic run in fifty ended in another state."}, "notes": ["A learned potential took the relaxation's first steps, and DFT finished it. No distortion of lower symmetry was looked for, except any that an order of spins or orbitals brings, so the crystal may be unstable against one.", "The values with spin–orbit coupling rest on a further run, with no atom moved. All the others leave it out. In our tests on six compounds, our DFT code and VASP differed by 0.01 eV per atom on average in the coupling's effect on the formation energy.", "The hull is built from a list of measured and predicted phases of these elements, in the same method. Most of those were relaxed by a learned potential and then loosely by DFT, which in a few left the potential's cell as it was.", "Without spin–orbit coupling, which lowers free atoms of Tl, Pb, Bi and Po, the cohesive energy is too high.", "The states at the Fermi level are averaged over about 0.1 eV.", "A label such as Lu1 counts that element's sites, in the structure's order.", "The formation energy is relative to hcp Lu (ferromagnetic in r²SCAN, unlike the real metal; the moments lower that metal by about 25 meV per Lu atom) and hcp Tl."], "caution": "Some of these results are doubtful; see the notes after them.", "values": {"formation_energy_eV_per_atom": -0.36, "energy_above_hull_meV_per_atom": 0, "cohesive_energy_eV_per_atom": 3.85, "band_gap_eV": 0.0, "states_at_fermi_level_per_eV_per_atom": 0.98, "unenhanced_sommerfeld_coefficient_mJ_per_K2_per_mol_of_atoms": 2.31, "density_g_per_cm3": 11.51, "volume_Å3_per_atom": 26.84, "magnetic_order": "none", "formation_energy_with_spin_orbit_eV_per_atom": -0.418, "band_gap_with_spin_orbit_eV": 0.0, "states_at_fermi_level_with_spin_orbit_per_eV_per_atom": 0.91, "dimensions_of_bonding": 3, "is_polar": false, "nearest_neighbours_Å": {"Lu–Tl": 3.06}, "neighbours": {"Lu1": "6 Tl at 3.12 Å and 8 Lu (2 at 3.22 and 6 at 3.79 Å)", "Lu2": "5 Tl (2 at 3.06, 1 at 3.19 and 2 at 3.53 Å) and 10 Lu (2 at 3.59, 4 at 3.79 and 4 at 3.83 Å)", "Tl": "9 Lu at 3.06 to 3.53 Å and 2 Tl at 3.66 Å"}, "lowest_mixture_of_other_formulas": [{"formula": "Lu3Tl2", "space_group": "I4/mcm", "share_of_atoms": 0.938, "formation_energy_eV_per_atom": -0.377, "structure_is_by_analogy": true}, {"formula": "Lu", "share_of_atoms": 0.062}], "energy_above_that_mixture_meV_per_atom": -6}, "structure": {"cell": {"a": 8.776, "c": 6.439}, "sites": [["Lu", "4d", "1/3", "2/3", 0], ["Lu", "6g", 0.2359, 0, 0.25], ["Tl", "6g", 0.599, 0, 0.25]], "relaxed_in": "r²SCAN", "before_relaxation": {"source": "a calculated one from the Materials Project", "space_group": "P6_3/mcm", "cell": {"a": 8.825, "c": 6.547}, "sites": [["Lu", "4d", "1/3", "2/3", 0], ["Lu", "6g", 0.2476, 0, 0.25], ["Tl", "6g", 0.608, 0, 0.25]]}}, "notes_on_the_results": {"notes": ["Learned potentials relaxed some other structures of this formula and put them higher, and DFT didn't calculate them, so one may still be lower. The nearest is in space group I4/mcm, and is estimated to lie about 30 meV per atom higher.", "The relaxed crystal is itself among the listed phases, one from the Materials Project, and the Materials Project or the COD lists a sample in its space group.", "No lower state came from starting with parallel or opposed spins."]}, "run_times": {"relaxation_and_ground_state": ["Our DFT code, r²SCAN single point, 8 runs (16 atoms): from 20 s (96 k-points, light settings) to 59 s (96 k-points, spin-polarised, light settings) on 4 vCPUs (AMD EPYC), summing to 5.7 min.", "Our DFT code, r²SCAN single point, 9 runs (spin-polarised, light settings): from 23 s to 1.9 min (both of those: 16 atoms, 96 k-points) on 16 vCPUs (AMD EPYC), summing to 7.3 min.", "Our DFT code, r²SCAN relaxation (16 atoms, 150 k-points, 5 steps): 21 s on 16 vCPUs (AMD EPYC).", "Our DFT code, r²SCAN single point with band energies (16 atoms, 150 k-points, bands at 68 k-points): 20 s on 16 vCPUs (AMD EPYC).", "Our DFT code, r²SCAN single point with density of states (16 atoms, 80 k-points, 640-point k-mesh for the density of states): 15 s on 16 vCPUs (AMD EPYC).", "Our DFT code, r²SCAN+SOC single point with density of states (16 atoms, 80 k-points, 640-point k-mesh for the density of states): 58 s on 16 vCPUs (AMD EPYC).", "Together these used 2.8 vCPU-hours."]}}